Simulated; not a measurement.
{"layers_of": "SiH", "formula": "SiH", "series": "Only the coverage changes.", "face": "Ir(111)", "about": "Part of a network of reactions for the thermal atomic layer deposition of Ir on itself. The slab was cut from the crystal at rev-vdW-DF2's lattice (a = 3.859 Å), and is 11.1 Å thick, with its lowest 67% of atoms held. In rev-vdW-DF2's tests of this slab with Cl, CO and an adatom, a finer k-mesh than the energies' moved an energy of adsorption by up to 0.02 eV (1.0%), a wider cell (where the site was the same) by 0.05 eV (2.3%), and more held layers by 0.06 eV (2.9%), where the percentages are of those energies' mean size.", "method": "Plane-wave PAW DFT in our DFT code. rev-vdW-DF2 made the structures and vibrations, from starts that learned potentials proposed, and r²SCAN+rVV10, optB88-vdW and RPBE are single points on those structures. optB88-vdW is close kin to rev-vdW-DF2, so their agreement shows little. RPBE has no dispersion, so it binds large fragments too weakly, to the slab and to each other. A star marks what is adsorbed. Energies are electronic, with no zero-point energy unless they say so. PET-MAD ran with D3 dispersion. The slab is Ir96, with its lowest 64 atoms held, in a cell of 1.03 nm² by 27.5 Å, with a dipole correction. Its k-mesh is 2×2 shifted for structures and 3×3 shifted for energies, which are extrapolated from a Gaussian smearing of 0.2 eV. Each energy had a search for lower electronic states. rev-vdW-DF2's also tested for a magnet, and the other methods have spin only where it found one. Each layer is the lowest that was found with every copy whole and touching the slab, and with no atom of the slab over about 1.8 Å from its site. It has to repeat with the cell, so an order that doesn't fit is missed. Copies may not come within bonding distance, of about 1.25 single bonds, except by metal, Si or B atoms, or as bare P. Nothing here tests a layer against breaking up, or against a compound of the film.", "known_errors": ["Against 9 binding energies of H, O and small molecules on Ru, Rh and Ir, derived from measurements, the mean absolute error was 0.33 eV (29% of the mean size) in rev-vdW-DF2, 0.49 (43%) in r²SCAN+rVV10, 0.33 (29%) in optB88-vdW and 0.29 (25%) in RPBE. In rev-vdW-DF2, all of them were too strong. RPBE's error is mostly that of NH₃ and two alkanes, which it binds too weakly or not at all. In rev-vdW-DF2, 7 differences between them of over 0.2 eV (0.61 on average) were 25% off, and 100% had the right sign. So rev-vdW-DF2 missed our pass mark (0.2 eV and 25%, with differences under 50% off and 85% right in sign). Trends between faces are barely tested. No measured case had a halogen, a precursor or a large ligand, or was on Mo or a compound.", "Against the 7 densest layers seen in vacuum on Ru and Rh, the mean absolute error was 0.10 of a layer (17% of the mean size) in rev-vdW-DF2, 0.14 (23%) in r²SCAN+rVV10, 0.10 (17%) in optB88-vdW and 0.08 (14%) in RPBE. Ours end where one more molecule binds by under 30 kT, partly at assumed temperatures, and Cl's and Br's were 56% and 31% too dense in rev-vdW-DF2, though slow sticking may limit the measured ones. Against 2 measured falls of binding with coverage on Ru, the mean absolute error was 0.18 eV (41% of the mean size) in rev-vdW-DF2, 0.15 (34%) in r²SCAN+rVV10, 0.18 (40%) in optB88-vdW and 0.07 (16%) in RPBE. So rev-vdW-DF2 met our pass mark (20% in the layers, and 0.2 eV and 50% in the falls). No measured case was of a large ligand, or on Mo or a compound.", "For 42 random fragments and faces, a search twice as long from another seed differed by 0.010 eV a copy on average over 216 counts (4% of their mean change with coverage), and 0.24 at worst, where no atom of the slab had moved by over 0.8 Å. Where one had, it was 0.037 eV a copy on average over 69 counts (11% of their mean change with coverage), and 0.23 at worst.", "In 54 random cases with no spin in the narrower cells, VASP's r²SCAN+rVV10 gave the changes in a copy's mean energy with coverage within 0.011 eV of this program's on average (2.4% of their mean size), and 0.05 eV at worst."], "search": "At each count the learned potential PET-MAD began 64 to 112 relaxations, of ordered and random arrangements and of changes to the lowest. Another learned potential also ranked the lowest, with short anneals. DFT relaxed up to 4 of each count, and a lower one may exist.", "reaction": "SiH4(g) → SiH* + 1.5 H2(g)", "how_to_read": "A further copy's energy is the mean for those added since the row before. Structures have z from the clean slab's highest atom. Distances between copies leave out H. Only the last listed copy vibrates, with everything else still, and it needn't be a typical one.", "clean_face_in_rev-vdW-DF2": {"sides_Å": [[10.91, 0.0], [-5.46, 9.45]], "repeats_of_its_smallest_cell": 16, "work_function_eV": 5.75, "highest_atoms_Å": "Ir 0.00 0.00 -2.18; Ir -1.36 2.36 -2.18; Ir -2.72 4.72 -2.18; Ir -4.09 7.09 -2.18; Ir 2.73 0.00 -2.18; Ir 1.37 2.36 -2.18; Ir 0.00 4.72 -2.18; Ir -1.36 7.09 -2.18; Ir 5.46 0.00 -2.18; Ir 4.10 2.36 -2.18; Ir 2.73 4.72 -2.18; Ir 1.37 7.09 -2.18; Ir 8.19 0.00 -2.18; Ir 6.83 2.36 -2.18; Ir 5.46 4.72 -2.18; Ir 4.10 7.09 -2.18; Ir 0.01 1.57 0.00; Ir -1.35 3.93 0.00; Ir -2.72 6.29 0.00; Ir -4.08 8.66 0.00; Ir 2.74 1.57 0.00; Ir 1.38 3.93 0.00; Ir 0.01 6.29 0.00; Ir -1.35 8.66 0.00; Ir 5.47 1.57 0.00; Ir 4.11 3.93 0.00; Ir 2.74 6.29 0.00; Ir 1.38 8.66 0.00; Ir 8.20 1.57 0.00; Ir 6.83 3.93 0.00; Ir 5.47 6.29 0.00; Ir 4.11 8.66 0.00"}, "layers": [{"copies": 1, "per_nm²": 1.0, "each_further_copy_eV": {"rev-vdW-DF2": -2.11, "r²SCAN+rVV10": -2.35, "optB88-vdW": -1.98, "RPBE": -1.68, "range": "0.67 eV, 33% of their mean size (0.37 eV without RPBE)", "signs": "agree"}, "in_rev-vdW-DF2": {"copies_by_their_bonds": {"Si to 3 Ir": 1}, "bonds_to_the_slab_Å": {"Si–Ir": "2.34"}, "mean_bader_charge_e": 1.18, "work_function_eV": 5.43, "largest_move_of_a_slab_atom_Å": 0.12, "the_last_copy's_wavenumbers_cm-1": "226 232 407 494 495 2122", "structure_Å": "Si 0.02 4.71 1.72; H 0.02 4.71 3.22"}}, {"copies": 4, "per_nm²": 3.9, "each_further_copy_eV": {"rev-vdW-DF2": -2.0, "r²SCAN+rVV10": -2.24, "optB88-vdW": -1.87, "RPBE": -1.56, "range": "0.68 eV, 35% of their mean size (0.37 eV without RPBE)", "signs": "agree"}, "mean_of_all_copies_eV": {"rev-vdW-DF2": -2.03, "r²SCAN+rVV10": -2.27, "optB88-vdW": -1.89, "RPBE": -1.59}, "in_rev-vdW-DF2": {"copies_by_their_bonds": {"Si to 3 Ir": 4}, "bonds_to_the_slab_Å": {"Si–Ir": "2.32 to 2.36"}, "to_the_nearest_other_copy_Å": "3.37 to 5.44", "mean_bader_charge_e": 1.16, "work_function_eV": 4.67, "largest_move_of_a_slab_atom_Å": 0.18, "the_last_copy's_wavenumbers_cm-1": "237 246 423 520 540 2118", "structure_Å": "Si 2.87 9.52 1.77; H 2.89 9.53 3.27; Si -2.85 9.53 1.77; H -2.87 9.54 3.27; Si 5.47 4.71 1.73; H 5.47 4.70 3.23; Si 0.01 7.74 1.83; H 0.02 7.74 3.33"}}, {"copies": 6, "per_nm²": 5.8, "each_further_copy_eV": {"rev-vdW-DF2": -1.76, "r²SCAN+rVV10": -1.97, "optB88-vdW": -1.61, "RPBE": -1.27, "range": "0.70 eV, 42% of their mean size (0.36 eV without RPBE)", "signs": "agree"}, "mean_of_all_copies_eV": {"rev-vdW-DF2": -1.94, "r²SCAN+rVV10": -2.17, "optB88-vdW": -1.8, "RPBE": -1.49}, "in_rev-vdW-DF2": {"copies_by_their_bonds": {"Si to 3 Ir": 6}, "bonds_to_the_slab_Å": {"Si–Ir": "2.29 to 2.37"}, "to_the_nearest_other_copy_Å": "3.04 to 4.09", "mean_bader_charge_e": 1.14, "work_function_eV": 4.34, "largest_move_of_a_slab_atom_Å": 0.19, "the_last_copy's_wavenumbers_cm-1": "230 259 412 475 521 2085", "structure_Å": "Si 8.06 3.21 1.83; H 8.05 3.23 3.32; Si 0.02 4.85 1.82; H 0.00 4.88 3.31; Si 6.80 7.10 1.73; H 6.77 7.10 3.23; Si 2.89 9.35 1.81; H 2.92 9.36 3.31; Si 2.89 3.08 1.80; H 2.93 3.06 3.30; Si 5.31 0.01 1.77; H 5.26 0.01 3.27"}}, {"copies": 8, "per_nm²": 7.8, "each_further_copy_eV": {"rev-vdW-DF2": -1.61, "r²SCAN+rVV10": -1.85, "optB88-vdW": -1.43, "RPBE": -1.1, "range": "0.75 eV, 50% of their mean size (0.42 eV without RPBE)", "signs": "agree"}, "mean_of_all_copies_eV": {"rev-vdW-DF2": -1.86, "r²SCAN+rVV10": -2.09, "optB88-vdW": -1.71, "RPBE": -1.39}, "in_rev-vdW-DF2": {"copies_by_their_bonds": {"Si to 3 Ir": 8}, "bonds_to_the_slab_Å": {"Si–Ir": "2.29 to 2.40"}, "to_the_nearest_other_copy_Å": "2.91 to 3.33", "contacts_of_bonding_length_between_copies": {"Si–Si": 1}, "mean_bader_charge_e": 1.11, "work_function_eV": 4.08, "largest_move_of_a_slab_atom_Å": 0.18, "the_last_copy's_wavenumbers_cm-1": "227 285 407 496 532 2075", "structure_Å": "Si 5.47 0.13 1.81; H 5.47 0.14 3.31; Si 0.01 4.88 1.80; H 0.01 4.88 3.30; Si 2.72 7.75 1.82; H 2.74 7.77 3.32; Si 8.18 3.04 1.84; H 8.19 3.04 3.34; Si 5.34 4.78 1.79; H 5.31 4.78 3.29; Si -2.71 7.74 1.83; H -2.71 7.74 3.34; Si 10.87 -0.05 1.85; H 10.85 -0.11 3.34; Si 1.58 2.36 1.80; H 1.61 2.36 3.30"}}, {"copies": 10, "per_nm²": 9.7, "each_further_copy_eV": {"rev-vdW-DF2": -0.89, "r²SCAN+rVV10": -1.1, "optB88-vdW": -0.65, "RPBE": -0.41, "range": "0.69 eV, 90% of their mean size (0.45 eV without RPBE)", "signs": "agree"}, "mean_of_all_copies_eV": {"rev-vdW-DF2": -1.66, "r²SCAN+rVV10": -1.89, "optB88-vdW": -1.5, "RPBE": -1.19}, "in_rev-vdW-DF2": {"copies_by_their_bonds": {"Si to 3 Ir": 10}, "bonds_to_the_slab_Å": {"Si–Ir": "2.29 to 2.38"}, "to_the_nearest_other_copy_Å": "2.81 to 2.93", "contacts_of_bonding_length_between_copies": {"Si–Si": 8}, "mean_bader_charge_e": 1.08, "work_function_eV": 3.84, "largest_move_of_a_slab_atom_Å": 0.21, "the_last_copy's_wavenumbers_cm-1": "231 277 411 502 525 2062", "structure_Å": "Si 1.46 0.70 1.85; H 1.51 0.59 3.35; Si 8.15 3.25 1.85; H 8.12 3.34 3.35; Si 0.07 4.64 1.83; H 0.10 4.58 3.33; Si 6.76 7.13 1.81; H 6.71 7.21 3.31; Si 9.54 0.76 1.90; H 9.52 0.77 3.40; Si 2.66 7.65 1.83; H 2.61 7.63 3.34; Si -1.33 7.10 1.84; H -1.32 7.09 3.34; Si 2.79 3.23 1.82; H 2.81 3.31 3.32; Si 5.42 4.66 1.79; H 5.40 4.60 3.29; Si 5.52 0.19 1.80; H 5.54 0.21 3.31"}}, {"copies": 11, "per_nm²": 10.7, "each_further_copy_eV": {"rev-vdW-DF2": -0.26, "r²SCAN+rVV10": -0.44, "optB88-vdW": 0.02, "RPBE": 0.22, "range": "0.66 eV, 281% of their mean size (0.46 eV without RPBE)", "signs": "differ, but only by RPBE's"}, "mean_of_all_copies_eV": {"rev-vdW-DF2": -1.53, "r²SCAN+rVV10": -1.76, "optB88-vdW": -1.36, "RPBE": -1.07}, "in_rev-vdW-DF2": {"copies_by_their_bonds": {"Si to 3 Ir": 11}, "bonds_to_the_slab_Å": {"Si–Ir": "2.30 to 2.38"}, "to_the_nearest_other_copy_Å": "2.65 to 2.83", "contacts_of_bonding_length_between_copies": {"Si–Si": 9}, "mean_bader_charge_e": 1.03, "work_function_eV": 3.76, "largest_move_of_a_slab_atom_Å": 0.25, "the_last_copy's_wavenumbers_cm-1": "284 295 388 536 546 2076", "structure_Å": "Si 4.08 2.19 1.82; H 4.01 2.29 3.32; Si 2.62 4.82 1.83; H 2.75 4.83 3.32; Si 8.15 3.23 1.83; H 8.13 3.34 3.33; Si 2.69 7.79 1.83; H 2.60 7.72 3.33; Si -1.35 7.08 1.87; H -1.35 7.07 3.37; Si 0.14 9.46 1.83; H 0.28 9.44 3.33; Si -0.03 4.61 1.83; H -0.12 4.50 3.33; Si 9.56 0.78 1.89; H 9.57 0.78 3.40; Si 1.47 0.78 1.83; H 1.58 0.74 3.33; Si 6.76 7.17 1.83; H 6.72 7.31 3.33; Si 5.62 4.78 1.83; H 5.57 4.66 3.32"}}, {"copies": 12, "per_nm²": 11.6, "each_further_copy_eV": {"rev-vdW-DF2": 0.02, "r²SCAN+rVV10": 0.21, "optB88-vdW": 0.13, "RPBE": 0.51, "range": "0.49 eV, 225% of their mean size (0.19 eV without RPBE)", "signs": "too near zero to tell"}, "mean_of_all_copies_eV": {"rev-vdW-DF2": -1.41, "r²SCAN+rVV10": -1.6, "optB88-vdW": -1.23, "RPBE": -0.93}, "in_rev-vdW-DF2": {"copies_by_their_bonds": {"Si to 3 Ir": 9, "Si to 2 Ir": 2, "Si to 1 Ir": 1}, "bonds_to_the_slab_Å": {"Si–Ir": "2.28 to 2.49"}, "to_the_nearest_other_copy_Å": "2.28 to 2.99", "contacts_of_bonding_length_between_copies": {"Si–Si": 9}, "mean_bader_charge_e": 0.92, "work_function_eV": 3.92, "largest_move_of_a_slab_atom_Å": 0.32, "the_last_copy_is_bonded": "Si to 3 Ir", "the_last_copy's_wavenumbers_cm-1": "280 304 391 538 557 2083", "structure_Å": "Si 5.40 3.20 1.83; H 5.34 3.24 3.33; Si 4.26 7.16 1.85; H 4.08 7.12 3.33; Si 1.27 7.15 1.81; H 1.38 7.14 3.30; Si 3.37 0.35 2.12; H 4.19 0.84 3.29; Si 6.83 6.35 2.08; H 6.80 5.39 3.25; Si -1.38 6.99 1.85; H -1.34 6.85 3.35; Si 6.71 0.65 1.87; H 6.73 0.59 3.36; Si 8.36 3.40 1.85; H 8.33 3.38 3.35; Si 9.73 0.69 1.89; H 9.52 0.81 3.36; Si -3.99 8.60 2.50; H -5.04 9.19 3.41; Si 1.30 2.36 1.84; H 1.18 2.36 3.34; Si 2.76 4.57 1.81; H 2.83 4.66 3.30"}}, {"copies": 13, "per_nm²": 12.6, "each_further_copy_eV": {"rev-vdW-DF2": -0.65, "r²SCAN+rVV10": -0.74, "optB88-vdW": -0.46, "RPBE": -0.3, "range": "0.44 eV, 82% of their mean size (0.28 eV without RPBE)", "signs": "agree"}, "mean_of_all_copies_eV": {"rev-vdW-DF2": -1.35, "r²SCAN+rVV10": -1.53, "optB88-vdW": -1.18, "RPBE": -0.88}, "in_rev-vdW-DF2": {"copies_by_their_bonds": {"Si to 3 Ir": 9, "Si to 2 Ir": 3, "no bond to the slab": 1}, "bonds_to_the_slab_Å": {"Si–Ir": "2.30 to 2.41"}, "to_the_nearest_other_copy_Å": "2.37 to 2.92", "contacts_of_bonding_length_between_copies": {"Si–Si": 18}, "mean_bader_charge_e": 0.86, "work_function_eV": 4.04, "largest_move_of_a_slab_atom_Å": 0.24, "the_last_copy_is_bonded": "Si to 3 Ir", "the_last_copy's_wavenumbers_cm-1": "297 300 404 547 567 2105", "structure_Å": "Si 5.44 3.16 1.85; H 5.27 3.26 3.34; Si 4.29 7.19 1.88; H 4.05 7.05 3.36; Si -0.14 4.62 1.84; H -0.11 4.64 3.34; Si 1.38 7.27 1.84; H 1.39 7.23 3.34; Si 3.26 0.29 2.10; H 4.16 0.80 3.21; Si 6.84 6.48 2.10; H 6.84 5.45 3.21; Si -1.54 7.19 1.88; H -1.28 7.04 3.36; Si 6.83 0.75 1.86; H 6.83 0.56 3.35; Si 8.22 3.16 1.86; H 8.38 3.26 3.35; Si 10.41 0.29 2.10; H 9.52 0.81 3.20; Si -4.08 8.66 3.04; H -4.08 8.66 4.55; Si 1.37 2.14 1.88; H 1.37 2.42 3.36; Si 2.90 4.63 1.84; H 2.87 4.64 3.33"}}, {"copies": 14, "per_nm²": 13.6, "each_further_copy_eV": {"rev-vdW-DF2": 2.4, "r²SCAN+rVV10": 2.55, "optB88-vdW": 2.79, "RPBE": 2.8, "range": "0.40 eV, 15% of their mean size (0.39 eV without RPBE)", "signs": "agree"}, "mean_of_all_copies_eV": {"rev-vdW-DF2": -1.08, "r²SCAN+rVV10": -1.24, "optB88-vdW": -0.89, "RPBE": -0.62}, "in_rev-vdW-DF2": {"copies_by_their_bonds": {"Si to 3 Ir": 12, "Si to 2 Ir": 2}, "bonds_to_the_slab_Å": {"Si–Ir": "2.32 to 2.74"}, "to_the_nearest_other_copy_Å": "2.30 to 2.81", "contacts_of_bonding_length_between_copies": {"Si–Si": 20, "H–Si": 2}, "mean_bader_charge_e": 0.75, "work_function_eV": 4.19, "largest_move_of_a_slab_atom_Å": 0.35, "the_last_copy_is_bonded": "Si to 3 Ir", "the_last_copy's_wavenumbers_cm-1": "271 325 380 541 602 2126", "structure_Å": "Si 8.34 0.08 1.80; H 8.25 0.02 3.30; Si 1.25 6.94 1.91; H 1.42 7.35 3.34; Si 2.46 4.62 1.91; H 2.88 4.56 3.35; Si 0.70 0.59 2.38; H -0.26 -0.18 3.25; Si -2.56 9.37 2.14; H -2.55 7.94 2.98; Si -0.18 9.39 1.91; H 0.28 9.32 3.34; Si 3.89 2.16 1.91; H 4.06 2.56 3.35; Si -2.60 4.99 2.09; H -2.81 4.17 3.34; Si 6.97 2.33 1.83; H 6.82 2.32 3.32; Si 0.01 4.89 2.14; H -1.20 5.62 2.98; Si -0.49 2.66 2.38; H -1.64 2.20 3.25; Si 5.50 4.75 1.89; H 5.40 4.68 3.38; Si -3.78 7.05 2.10; H -4.62 7.28 3.33; Si 4.16 7.21 1.83; H 4.07 7.09 3.32"}}, {"copies": 16, "per_nm²": 15.5, "each_further_copy_eV": {"rev-vdW-DF2": 1.05, "r²SCAN+rVV10": 0.95, "optB88-vdW": 1.47, "RPBE": 1.41, "range": "0.52 eV, 43% of their mean size (0.52 eV without RPBE)", "signs": "agree"}, "mean_of_all_copies_eV": {"rev-vdW-DF2": -0.81, "r²SCAN+rVV10": -0.97, "optB88-vdW": -0.6, "RPBE": -0.37}, "in_rev-vdW-DF2": {"copies_by_their_bonds": {"Si to 3 Ir": 16}, "bonds_to_the_slab_Å": {"Si–Ir": "2.33 to 2.61"}, "to_the_nearest_other_copy_Å": "2.36 to 2.70", "contacts_of_bonding_length_between_copies": {"Si–Si": 35}, "mean_bader_charge_e": 0.7, "work_function_eV": 4.16, "largest_move_of_a_slab_atom_Å": 0.38, "the_last_copy's_wavenumbers_cm-1": "267 300 330 603 670 2010", "structure_Å": "Si 4.24 7.04 2.02; H 3.70 7.20 3.42; Si 1.41 7.11 1.84; H 1.30 7.12 3.32; Si -1.38 6.91 1.99; H -1.28 7.34 3.42; Si 6.65 7.19 1.99; H 7.26 6.84 3.32; Si 8.03 0.09 1.94; H 8.25 -0.04 3.41; Si -0.02 9.67 2.10; H -0.03 8.96 3.43; Si -2.69 9.68 2.11; H -2.62 8.97 3.44; Si 11.03 -0.11 2.02; H 10.62 0.28 3.42; Si 2.92 4.75 2.06; H 2.29 5.04 3.40; Si -0.13 4.80 2.00; H 0.18 4.62 3.46; Si -2.58 4.83 1.99; H -2.90 4.53 3.42; Si 5.28 4.58 2.11; H 5.93 4.88 3.44; Si -1.36 2.31 1.84; H -1.42 2.40 3.32; Si 6.62 2.27 2.10; H 7.24 2.63 3.43; Si 4.17 2.32 2.07; H 3.05 2.98 3.01; Si 1.43 2.18 2.05; H 0.89 2.59 3.40"}}], "denser_layers": "With 17 copies PET-MAD's relaxations left no such layer: a copy rose out of contact with the slab (18 starts); a copy broke up (14 starts). DFT didn't try that count. So the last row is where the search ended, and a real layer may saturate before or after it.", "unevenness": "In rev-vdW-DF2 these counts lie above patches of a thinner and a denser layer: 12 (0.35 eV a cell), 14 (0.90 eV a cell). Either the copies gather into islands, or the cell or the search missed a lower arrangement.", "whether_the_methods_agree_on_further_copies": {"margin_eV": 0.05, "on_each_member's_sign": {"agree": 8, "disagree": 1, "too_close_to_tell": 1}, "on_each_pair's_order": {"agree": 45, "disagree": 0}}, "run_times": ["a search for a fragment's layers with the learned potential PET-MAD (132 atoms): 2,574 s on 16 vCPUs (AMD EPYC).", "anneals by molecular dynamics, and relaxations with a learned potential, and not DFT, 10 runs (98 to 128 atoms): 89 to 112 s each on one shared H100.", "relaxations with a learned potential, and not DFT, 10 runs (98 to 128 atoms): 1 to 2 s each on one shared H100.", "rev-vdW-DF2 relaxation of a slab in our DFT code, 40 runs (96 to 128 atoms): 53 to 603 s each on 16 vCPUs (AMD EPYC, Intel Xeon).", "rev-vdW-DF2 single point on a slab in our DFT code, with a search for lower electronic states, 12 runs (96 to 128 atoms): 30 to 638 s each on 16 vCPUs (AMD EPYC).", "r²SCAN+rVV10 single point on a slab in our DFT code, with a search for lower electronic states, 11 runs (96 to 128 atoms): 201 to 310 s each on 16 vCPUs (AMD EPYC).", "optB88-vdW single point on a slab in our DFT code, with a search for lower electronic states, 11 runs (96 to 128 atoms): 52 to 86 s each on 16 vCPUs (AMD EPYC).", "RPBE single point on a slab in our DFT code, with a search for lower electronic states, 11 runs (96 to 128 atoms): 39 to 69 s each on 16 vCPUs (AMD EPYC).", "rev-vdW-DF2 force constants of an adsorbate by finite differences in our DFT code, 10 runs (98 to 128 atoms): 228 to 354 s each on 16 vCPUs (AMD EPYC)."]}